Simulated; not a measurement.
{"formula": "CuRhO2", "space_group": "R-3m", "property": "self-trapping of a carrier as a small polaron", "of": {"carrier": "hole"}, "method": {"name": "r²SCAN supercell at one k-point, searched from several distortions in PBEsol, with the carrier's self-interaction avoided by taking its energy from an orbital of the distorted, neutral cell and its forces from a run with a twentieth of it", "program": "VASP 6.6.1, with our DFT code for the permittivities", "known_error": "In 34 cases in oxides and halides, of which only three were free holes, it agreed with measurement on whether a carrier traps itself."}, "notes": ["A starting distortion around a single atom was calculated for Rh, Cu and O. Much of the valence-band top lies on Rh.", "The remaining notes are on the crystal's structure and ground state.", "r²SCAN puts Cu's and Ag's filled d levels too high, so such a compound's gap is typically 0.8 to 1.5 eV too narrow, and can close."], "structure": {"cell": {"a": 3.085, "c": 17.024}, "sites": [["Cu", "3a", 0, 0, 0], ["Rh", "3b", 0, 0, 0.5], ["O", "6c", 0, 0, 0.1072]], "relaxed_in": "r²SCAN", "starting_structure": "a measured one from the Crystallography Open Database"}, "values": {"trapping_energy_eV": 0.0}, "ground_state": {"method": "r²SCAN", "program": "our DFT code", "energy_above_hull_meV_per_atom": 0, "magnetic_order": "none"}, "notes_on_the_results": {"notes": ["The supercell has 72 atoms, and its images lie 9.6 Å apart. In that cell, at one mean-value k-point, away from Γ, VASP relaxed six starting distortions with PBEsol, in which none bound the hole, and then the likeliest of them with r²SCAN. In r²SCAN, at that k-point, the undistorted cell's highest filled orbital is 49% on Cu, 37% on Rh and 15% on O, counting only what lies within spheres about the atoms.", "No self-trapped hole was found. From the likeliest starting structure it spread too far to count as localised in both functionals, even when the forces that it exerts on the atoms were artificially increased. So the trapping energy is given as 0. A large polaron, wider than the cell, isn't ruled out."]}, "run_times": {"this_property": ["Our DFT code, r²SCAN single point (4 atoms, 256 k-points): 4 s on 4 vCPUs (AMD EPYC).", "Our DFT code, r²SCAN DFPT Γ-point phonons, permittivity and Born charges with their ground state (4 atoms, 500 k-points, further k-points of its own for the field's response): 29 s on 4 vCPUs (Intel Xeon Platinum 8488C).", "pydefect, finite-size charge corrections, 4 runs: 2 to 4 s each on 4 vCPUs (AMD EPYC), summing to 12 s."]}}